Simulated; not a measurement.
{"formula": "Ag4SnSe4", "space_group": "Cmcm", "property": "electric field gradients and quadrupole couplings", "method": {"name": "r²SCAN+rVV10", "program": "dft", "known_error": "In our tests on 74 crystals, 83 quadrupole couplings of various elements lay typically 10% from the measured ones, and within 25% four times in five, though small ones can be far off."}, "notes": ["The gradients are for atoms at rest. Vzz is the tensor's principal value of largest size. A site's number counts its element's sites in the structure's order.", "Spin–orbit coupling is left out, which can move the gradients at and beside Sn. In our tests it moved some heavy elements' by next to nothing, and Bi's in Bi₂Se₃ by over half.", "The remaining notes are on the crystal's structure and ground state.", "The ground state's band edges weren't searched for again with spin–orbit coupling, so its gap with that may be too wide. The ground state's two gaps alone don't show whether spin–orbit coupling has inverted the bands.", "r²SCAN+rVV10 puts Cu's and Ag's filled d levels too high, so such a compound's gap is typically 0.6 to 1.1 eV too narrow, and can close."], "caution": "Some of these results are doubtful; see the notes after them.", "values": {"sites": {"Ag1": {"Vzz_1e21_V_per_m2": 3.47, "asymmetry": 0.52, "Vzz_axis": "along b"}, "Ag2": {"Vzz_1e21_V_per_m2": 5.73, "asymmetry": 0.65, "Vzz_axis": "at 58° to its shortest bond (to Se)"}, "Sn": {"Vzz_1e21_V_per_m2": 1.96, "asymmetry": 0.73}, "Se1": {"Vzz_1e21_V_per_m2": 29.6, "asymmetry": 0.36}, "Se2": {"Vzz_1e21_V_per_m2": 23.6, "asymmetry": 0.6}}}, "structure": {"cell": {"a": 11.081, "b": 9.326, "c": 8.761}, "sites": [["Ag", "8e", 0.1769, 0, 0], ["Ag", "8g", 0.1439, 0.2148, 0.25], ["Sn", "4c", 0, 0.6442, 0.25], ["Se", "8f", 0, 0.1983, 0.5117], ["Se", "8g", 0.1938, 0.4935, 0.25]], "relaxed_in": "r²SCAN+rVV10", "starting_structure": "a calculated one from the Alexandria database"}, "ground_state": {"method": "r²SCAN+rVV10", "program": "dft", "energy_above_hull_meV_per_atom": 57, "magnetic_order": "none"}, "notes_on_the_results": {"notes": ["By Löwdin's projections, Ag1's d orbitals hold 9.89 electrons, and dxy + dx²−y² − (dxz + dyz)/2 − dz² is −0.01, with z along the axis of Vzz; Ag2's d orbitals hold 9.91 electrons, and dxy + dx²−y² − (dxz + dyz)/2 − dz² is 0.00, with z along the axis of Vzz. These counts move charge from anions to cations, so they compare only between sites with like neighbours, and to about 0.03 electron. A positive imbalance makes Vzz more positive, but uneven p orbitals, which aren't counted, often outweigh it.", "At Sn, Se1 and Se2, a coarser mesh of k-points may change the gradient by up to a quarter, or by 0.04 × 10²¹ V/m² where it is small."]}, "run_times": {"this_property": ["r²SCAN+rVV10 single point with electric field gradients, 2 runs (18 atoms): 24 s (192 k-points) and 31 s (432 k-points) on 16 vCPUs (AMD EPYC).", "r²SCAN+rVV10 single point (18 atoms, 192 k-points): 32 s on 16 vCPUs (AMD EPYC).", "Together these used 23 vCPU-minutes."]}}